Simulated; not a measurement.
{"formula": "V2O3(SeO3)2", "space_group": "P2_1/c", "property": "point defect", "of": {"defect": "Si on V's site", "site": ["V", "4e", 0.0385, 0.1688, 0.4253]}, "method": {"name": "HSE06 supercell at one k-point, with the atoms held where r²SCAN+rVV10 left them after a search in PBEsol, and corrected for its size", "program": "VASP 6.6.1, with our DFT code for the band gap and the permittivities, and pydefect 0.10.1 for the correction"}, "notes": ["Charges from +1 to −1 were calculated, in a supercell of 104 atoms whose images lie 9.9 Å apart. There, at one mean-value k-point, away from Γ, VASP relaxed twelve defect structures with PBEsol, and then, with r²SCAN+rVV10, the best at each charge that the defect held. A relaxation stops, often at its first step in the second functional, once it is predicted to gain under 4 meV more in the first or 8 meV in the second, and that gain is counted. One that runs out of steps may have up to 50 meV left. The size correction (after Kumagai and Oba) uses a static permittivity of 5 to 26 by axis. Of two sites it is on the one that is lowest at a charge of −1, by 0.26 eV in PBEsol. Its other charges were started only there, and on another site its levels may differ.", "This Si has no valence electron left to give once the defect's charge is −1, so at +1 the further holes are on the host's atoms. Only the nearest neighbours are listed, so longer bonds may be left out.", "In such a compound of V, HSE06's gap may be too wide as well as too narrow, and the levels' depths err with it.", "The remaining notes are on the crystal's structure and ground state.", "In our tests on thirteen oxides of pentavalent V, the gap in r²SCAN was from 13% narrower than the measured one to 30% wider, and more often wider."], "caution": "Some of these results are doubtful; see the notes after them.", "structure": {"cell": {"a": 7.046, "b": 7.008, "c": 13.91, "beta": 101.2}, "sites": [["V", "4e", 0.0385, 0.1688, 0.4253], ["V", "4e", 0.388, 0.1286, 0.6313], ["Se", "4e", 0.0435, 0.72, 0.3581], ["Se", "4e", 0.4016, 0.6787, 0.6266], ["O", "4e", 0.0643, 0.537, 0.8412], ["O", "4e", 0.0918, 0.6967, 0.4829], ["O", "4e", 0.1708, 0.1707, 0.8932], ["O", "4e", 0.1864, 0.0618, 0.5305], ["O", "4e", 0.2023, 0.7355, 0.1656], ["O", "4e", 0.2025, 0.1924, 0.1654], ["O", "4e", 0.4672, 0.0974, 0.766], ["O", "4e", 0.4717, 0.7281, 0.4073], ["O", "4e", 0.4924, 0.1029, 0.3867]], "relaxed_in": "r²SCAN+rVV10", "starting_structure": "a calculated one from the Materials Project"}, "values": {"host_band_gap_eV": 3.3, "stable_charges": [1, -1], "further_charges_may_be_stable": true, "transition_levels": [{"charges": "+1/-1", "above_valence_band_eV": 1.4, "below_conduction_band_eV": 1.9}]}, "ground_state": {"method": "r²SCAN+rVV10", "program": "our DFT code", "energy_above_hull_meV_per_atom": 0, "magnetic_order": "none"}, "notes_on_the_results": {"notes": ["VASP then ran HSE06 on three of the defect's structures and on the perfect cell, with the atoms held. Those are the states that were stable in r²SCAN or might become so, and the hybrid hasn't tested any other charge. The valence-band top is the perfect cell's highest level, moved by r²SCAN's step from its k-point to the true top, and the gap of 3.3 eV is HSE06's by our DFT code.", "As the Fermi level rises through the gap, the defect's charge goes from +1 to −1. (+1/−1) lies 1.40 eV above the valence-band top and 1.90 eV below the conduction-band bottom. It takes more than one electron at once, but there the charge 0 lies 0.05 eV higher, so near that a negative U isn't shown.", "Counting from the valence-band top, the study from r²SCAN+rVV10's energies, in the same gap, has (+1/−1) at 1.29 eV.", "At a charge of −1, it has 6 O at 1.74 to 1.91 Å, where V had 4 O at 1.58 to 1.95 Å, and lies 0.5 Å off the site, and one Se atom has moved 0.8 Å towards the defect's site. At a charge of +1, it has 6 O at 1.66 to 1.92 Å, where V had 5 O at 1.58 to 1.97 Å, and lies 0.5 Å off the site, and one O atom has moved 1.1 Å off its site, and two O have formed a bond of 1.50 Å.", "At a charge of 0, HSE06 leaves a force of 1.7 eV/Å, net of any in the perfect cell, on an atom of a localised state that misses being stable by 0.05 eV, so that state might gain up to some tenths of an eV by relaxing.", "The remaining notes are on the crystal's structure and ground state.", "Learned potentials relaxed some other structures of this formula and put them higher, and DFT didn't calculate them, so one may still be lower."], "on_the_method": {"known_error": "Only two deep acceptors' levels were checked, which were 0.06 and 0.13 eV deeper than measured."}}, "run_times": {"this_property": ["Our DFT code, r²SCAN single point, 2 runs (52 atoms): 10 s (18 k-points) and 24 s (72 k-points) on 16 vCPUs (AMD EPYC).", "Our DFT code, r²SCAN single point with band energies, 3 runs (52 atoms): from 13 s (18 k-points, bands at 5 k-points) to 37 s (18 k-points, bands at 66 k-points) on 16 vCPUs (AMD EPYC), summing to 64 s.", "Our DFT code, HSE06 single point (52 atoms, 18 k-points): 4.8 min on 32 vCPUs (AMD EPYC).", "Our DFT code, r²SCAN DFPT Γ-point phonons, permittivity and Born charges with their ground state (52 atoms, 24 k-points, further k-points of its own for the field's response): 5.8 min on 16 vCPUs (AMD EPYC).", "pydefect, finite-size charge corrections, 13 runs: 2 to 4 s each on 4 vCPUs (AMD EPYC), summing to 38 s.", "Its runs, timed or not, include those on the perfect crystal, and the semilocal search for the defect's structures."]}}